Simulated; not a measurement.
{"formula": "SrCu2S2", "space_group": "I4/mmm", "property": "refractive index and optical absorption", "method": {"name": "r²SCAN by independent particles, moved to HSE06's gap, without excitons, local fields, phonons or spin–orbit coupling", "program": "dft", "known_error": "In our tests on 54 crystals with direct gaps over 1.2 eV, it missed the refractive index measured below the gap by 3% on average, while Abbe numbers were about a quarter too high, and absorption near the edge was often only half the measured."}, "notes": ["The onsets share the error of HSE06's gap. In our tests on 80 compounds of Cu or Ag, HSE06 missed the measured gap by 0.35 eV on average, and was usually too narrow.", "The remaining notes are on the crystal's structure and ground state.", "r²SCAN puts Cu's and Ag's filled d levels too high, so such a compound's gap is typically 0.6 to 1.1 eV too narrow, and can close."], "caution": "The crystal's structure or ground state is in some doubt; see the notes after the results.", "values": {"refractive_index_at_long_wavelengths": 2.68, "electronic_permittivity": 7.16, "refractive_index_at_589_nm": 3.04, "refractive_index_at_589_nm_by_polarisation": {"across c": 3.01, "along c": 3.08}, "birefringence_at_long_wavelengths": 0.106, "birefringence_at_589_nm": 0.07, "abbe_number": null, "onset_of_direct_absorption_at_1_per_μm_eV": 2.19, "onset_above_band_gap_eV": 0.06, "onset_of_direct_absorption_at_10_per_μm_eV": 2.77, "direct_absorption_at_589_nm_per_μm": 0, "efficiency_of_an_ideal_solar_cell_0.5_μm_thick_by_direct_absorption_percent": 18.0}, "structure": {"cell": {"a": 3.772, "c": 12.515}, "sites": [["Sr", "2a", 0, 0, 0], ["Cu", "4d", 0, 0.5, 0.25], ["S", "4e", 0, 0, 0.3671]], "relaxed_in": "r²SCAN", "starting_structure": "a calculated one from the Open Quantum Materials Database"}, "ground_state": {"method": "r²SCAN", "program": "dft", "energy_above_hull_meV_per_atom": 59, "magnetic_order": "none"}, "notes_on_the_results": {"notes": ["Every transition is moved up by 0.75 eV, which makes the least direct gap 2.19 eV, as in HSE06. The band gap in HSE06 is 2.13 eV, and without phonons nothing is absorbed between the two.", "The transition across r²SCAN's least direct gap, at Γ, is allowed: its Kane energy 2|p|²/m is 2.53 eV, as a mean over polarisations (3.8 across c and 0.00 along c). That is summed over the 2 transitions within about 0.03 eV of the lowest.", "Some polarisation reaches 1 per μm at 2.19 eV, and at 2.45 eV all of them do, a spread of 0.26 eV. By axis, it is first reached at 2.19 eV across c and 2.45 eV along c.", "Up to 9 eV, the mean ε₂, smoothed by 0.1 eV, has peaks of 6.4 at 4.0 eV, 8.8 at 5.4 eV, 7.4 at 7.1 eV and 8.7 at 8.3 eV.", "The mean index rises by 0.2167 from 656 to 486 nm, for an Abbe number of 9.4, which doesn't count, since the crystal absorbs at or near those wavelengths.", "Sunlight (AM1.5G) offers 11.8 mA/cm² above the band gap of 2.13 eV, of which a film 500 nm thick on a mirror, with no reflection at its front, absorbs 10.7 by direct transitions. With only the radiative loss of a perfect absorber with that gap, a film's efficiency would be 18.0%.", "The remaining notes are on the crystal's structure and ground state.", "Another structure of this formula, one built by analogy in space group Pnma, lies 47 meV per atom below the crystal."]}, "run_times": {"this_property": ["HSE06 single point with band energies (5 atoms, 147 k-points, bands at 5 k-points): 17 s on 16 vCPUs (Intel Xeon).", "r²SCAN single point with independent-particle optics (5 atoms, 243 k-points, 54 bands, k·p interpolation between the k-points): 29 s on 4 vCPUs (Intel Xeon).", "r²SCAN single point with independent-particle optics (5 atoms, 243 k-points, 1 k-point for the optics, 13 empty bands): 10 s on 4 vCPUs (Intel Xeon).", "Together these used 7.1 vCPU-minutes."]}}